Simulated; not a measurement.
{"material": "amorphous In₆₁Hf₂₈W₁₁ oxide", "family": "amorphous oxide semiconductors", "design": {"base": "In", "second": "W", "second_percent": 11, "third": "Hf", "third_percent": 28, "fourth": null, "fourth_percent": 0}, "nominal_atomic_percent": {"Hf": 9.98, "In": 21.75, "O": 64.35, "W": 3.92}, "method": "One cell of this glass, which learned potentials quenched from the melt and DFT then relaxed. One cell's values scatter about the glass's. Springs kept the hot anions from pairing. So fast a quench leaves more disorder than a real glass has, and the composition may really crystallise or unmix. VASP then calculated the cells in r²SCAN+rVV10 at one k-point, without spin. A cell counts as relaxed if no force is over 0.15 eV/Å. A learned potential proposes how the ions follow a strain or a field, and directions in which it slides are pinned. That can leave one cell's modulus a fifth too high. The moduli are Voigt's averages, an upper bound. Neighbours are counted within 1.32 times the cation's usual distance to its three nearest anions, and their means are over the cations. The mean bond length averages each kind of bond's median. The formation energy is from the elements' crystals and molecules, whose runs had their own cutoff and k-meshes, with no correction. The electrons' responses are plain r²SCAN's. The spectrum is of independent electrons on a finer mesh, with the empty bands raised by HSE06's shift. Tauc's line is fitted where α is 30,000 to 200,000 per cm, and no gap is given where it ends well below the cells' lowest transitions. The index is at 633 nm, from ε∞ in a finite field, with that spectrum's dispersion.", "check_against_measurements": {"summary": "Against measurements on dense films and bulk glasses of oxides and oxynitrides, this method's mean error, and its root-mean-square error in a change, were: density 1% low and 5% (45 cases); Young's modulus 18% low and 21% (29 cases); index 1% high and 3% (34 cases); dielectric constant κ 3% low and 37% (76 cases); Tauc gap 13% low and 23% (31 cases, and 1 with no value). Over amorphous materials of all sorts, they were 1% high and 2% for 50 bond lengths, and 1% high and 13% for 53 coordination numbers. No formation energy or thermal conductivity was compared.", "properties": {"density": {"bar": "met", "least_change_taken_as_resolved": "12%"}, "Young's modulus": {"bar": "missed, with an error in a change of 21% (23% among films), against a bar of 11% and 64% for predicting no change", "least_change_taken_as_resolved": "26%"}, "refractive index": {"bar": "missed, with an error in a change of 4.1% among films, against a bar of 3.5% and 19% for predicting no change", "least_change_taken_as_resolved": "7%"}, "dielectric constant κ": {"bar": "missed, with an error in a change of 37% (45% among films), against a bar of 15% and 90% for predicting no change", "least_change_taken_as_resolved": "57%"}, "mean bond length": {"bar": "missed, with an error in a change of 2.7% among films, against a bar of 2% and 22% for predicting no change", "least_change_taken_as_resolved": "4%"}, "mean coordination number": {"bar": "missed, with an error in a change of 13% (15% among films), against a bar of 10% and 69% for predicting no change", "least_change_taken_as_resolved": "17%"}}}, "atoms_in_the_cell": {"Hf": 10, "In": 22, "O": 65, "W": 4}, "density_g_per_cm3": 7.676, "youngs_modulus_gpa": 84.656, "mean_coordination": 5.722, "mean_bond_length_angstrom": 2.112, "formation_energy_ev_per_atom": -2.423, "bulk_modulus_gpa": 82.184, "shear_modulus_gpa": 31.866, "failures": [], "structure_from_the_learned_potential": {"cubic_cell_side_angstrom": 10.989, "positions_angstrom": {"Hf": [[5.235, 7.698, 9.248], [4.287, 0.799, 10.094], [9.734, 4.214, 8.049], [2.835, 6.492, 7.384], [6.473, 4.871, 2.274], [3.984, 10.083, 7.526], [6.468, 5.192, 6.413], [4.121, 6.131, 4.334], [1.283, 2.929, 10.605], [1.104, 0.348, 5.879]], "In": [[0.933, 10.142, 9.578], [3.341, 8.352, 1.632], [7.185, 8.436, 6.079], [10.191, 2.587, 3.03], [9.198, 0.096, 7.913], [3.452, 2.878, 7.572], [4.54, 2.652, 4.123], [6.649, 1.108, 2.23], [1.247, 7.837, 4.086], [9.284, 4.558, 0.344], [9.798, 10.377, 3.515], [9.121, 2.401, 5.874], [9.348, 5.353, 4.435], [4.109, 5.44, 0.058], [10.581, 7.886, 6.729], [6.221, 1.218, 6.647], [8.41, 7.087, 8.899], [4.379, 9.902, 4.336], [9.45, 1.298, 0.217], [2.009, 4.756, 2.294], [7.052, 9.917, 10.619], [1.438, 4.15, 5.49]], "O": [[0.394, 9.661, 4.763], [0.38, 4.317, 3.55], [10.565, 1.205, 4.714], [9.859, 2.144, 7.83], [1.48, 7.038, 2.072], [8.78, 0.961, 2.307], [5.699, 10.089, 6.332], [10.367, 6.353, 0.453], [3.363, 7.985, 3.804], [5.894, 0.439, 0.424], [7.119, 7.911, 10.185], [6.115, 4.87, 0.248], [7.869, 6.404, 5.557], [8.089, 9.241, 4.152], [0.245, 10.589, 7.537], [7.971, 3.951, 6.882], [5.101, 2.698, 10.391], [5.259, 9.363, 2.315], [10.519, 2.998, 1.049], [10.436, 8.737, 10.244], [2.069, 2.588, 1.597], [7.746, 9.61, 1.628], [0.385, 0.497, 2.277], [6.897, 6.989, 2.205], [2.738, 1.424, 3.801], [9.976, 6.276, 7.964], [3.134, 4.227, 4.123], [8.103, 0.593, 6.199], [10.461, 4.278, 6.114], [8.813, 8.894, 7.403], [1.417, 7.879, 7.61], [4.209, 5.683, 2.245], [1.919, 2.135, 6.259], [2.17, 6.298, 5.309], [5.802, 8.103, 4.477], [2.833, 10.555, 9.081], [7.035, 2.009, 8.66], [0.385, 0.996, 10.433], [2.256, 4.555, 7.44], [2.792, 2.309, 9.493], [5.149, 2.964, 6.107], [3.913, 6.125, 9.087], [5.533, 0.709, 4.019], [6.592, 6.986, 7.722], [3.076, 0.448, 0.651], [5.301, 9.839, 9.315], [4.466, 7.595, 0.135], [5.925, 5.064, 4.289], [4.576, 1.08, 7.964], [5.785, 2.973, 2.471], [2.736, 10.09, 2.762], [7.938, 2.805, 0.068], [2.185, 4.742, 0.24], [4.527, 5.903, 6.277], [10.866, 3.979, 9.686], [10.442, 7.094, 4.792], [2.914, 10.394, 5.843], [10.332, 8.784, 2.121], [5.853, 4.398, 8.381], [8.696, 10.885, 9.891], [8.461, 4.955, 2.231], [4.121, 8.147, 7.6], [8.233, 4.849, 9.497], [8.617, 3.35, 4.15], [1.724, 8.808, 0.25]], "W": [[2.15, 0.793, 2.214], [6.832, 8.604, 2.842], [6.614, 3.408, 9.696], [0.119, 7.94, 0.774]]}}, "structure_relaxed_by_dft": {"cubic_cell_side_angstrom": 10.96, "positions_angstrom": {"Hf": [[5.25, 7.661, 9.216], [4.301, 0.789, 10.067], [9.719, 4.219, 8.014], [2.809, 6.507, 7.384], [6.464, 4.844, 2.265], [3.966, 10.043, 7.509], [6.429, 5.135, 6.394], [4.134, 6.158, 4.332], [1.285, 2.911, 10.571], [1.114, 0.402, 5.86]], "In": [[0.932, 10.069, 9.496], [3.332, 8.355, 1.606], [7.156, 8.38, 6.072], [10.169, 2.588, 3.022], [9.163, 0.12, 7.897], [3.513, 2.94, 7.588], [4.491, 2.669, 4.118], [6.607, 1.104, 2.233], [1.243, 7.866, 4.058], [9.259, 4.529, 0.33], [9.747, 10.352, 3.519], [9.083, 2.405, 5.85], [9.332, 5.358, 4.401], [4.106, 5.418, 0.062], [10.58, 7.931, 6.697], [6.187, 1.189, 6.557], [8.44, 7.095, 8.879], [4.353, 9.881, 4.337], [9.458, 1.256, 0.243], [2.001, 4.76, 2.291], [7.054, 9.866, 10.593], [1.437, 4.158, 5.489]], "O": [[0.361, 9.659, 4.785], [0.362, 4.337, 3.536], [10.555, 1.238, 4.71], [9.867, 2.14, 7.791], [1.488, 7.034, 2.056], [8.722, 0.948, 2.319], [5.677, 10.031, 6.295], [10.343, 6.309, 0.479], [3.364, 7.991, 3.798], [5.896, 0.414, 0.424], [7.121, 7.86, 10.173], [6.116, 4.852, 0.235], [7.842, 6.36, 5.541], [8.035, 9.211, 4.163], [0.244, 10.585, 7.498], [7.944, 3.915, 6.895], [5.099, 2.678, 10.392], [5.237, 9.399, 2.349], [10.502, 2.982, 1.041], [10.384, 8.661, 10.185], [2.051, 2.587, 1.602], [7.739, 9.522, 1.615], [0.332, 0.52, 2.251], [6.801, 6.946, 2.177], [2.706, 1.396, 3.804], [9.989, 6.277, 7.913], [3.108, 4.242, 4.124], [8.085, 0.584, 6.159], [10.427, 4.276, 6.08], [8.786, 8.886, 7.394], [1.423, 7.953, 7.664], [4.193, 5.667, 2.242], [1.977, 2.161, 6.259], [2.169, 6.34, 5.316], [5.77, 7.993, 4.457], [2.845, 10.528, 9.072], [7.019, 1.964, 8.635], [0.42, 0.965, 10.4], [2.226, 4.569, 7.454], [2.81, 2.299, 9.472], [5.177, 2.999, 6.078], [3.893, 6.117, 9.076], [5.505, 0.736, 4.061], [6.599, 6.926, 7.714], [3.118, 0.45, 0.682], [5.312, 9.797, 9.268], [4.491, 7.588, 0.144], [5.905, 5.038, 4.27], [4.575, 1.07, 7.92], [5.729, 2.956, 2.45], [2.617, 10.027, 2.746], [7.931, 2.777, 0.064], [2.172, 4.732, 0.227], [4.503, 5.87, 6.277], [10.825, 3.962, 9.665], [10.42, 7.1, 4.776], [2.887, 10.356, 5.828], [10.323, 8.78, 2.117], [5.772, 4.338, 8.35], [8.69, 10.844, 9.873], [8.445, 4.96, 2.216], [4.144, 8.104, 7.562], [8.199, 4.831, 9.448], [8.569, 3.341, 4.121], [1.716, 8.753, 0.198]], "W": [[2.117, 0.786, 2.201], [6.796, 8.561, 2.844], [6.608, 3.375, 9.665], [0.116, 7.904, 0.762]]}}, "run_times": ["melt and quench on the learned potential PET-MAD-S 1.6 (with VASP's single points, to correct its pressure), 6 runs (101 atoms): 2,934 to 4,639 s each on 16 vCPUs (AMD EPYC, Intel Xeon).", "r²SCAN+rVV10 relaxation in VASP, 6 runs (101 atoms): 403 to 5,410 s each on 16 vCPUs (AMD EPYC, Intel Xeon).", "r²SCAN response to a field in VASP, 4 runs (101 atoms): 1,855 to 3,343 s each on 16 vCPUs (AMD EPYC, Intel Xeon).", "r²SCAN+rVV10 force constants in VASP, 4 runs (101 atoms): 1,004 to 1,304 s each on 16 vCPUs (AMD EPYC).", "r²SCAN+rVV10 elastic constants in VASP, 6 runs (101 atoms): 1,578 to 2,633 s each on 16 vCPUs (AMD EPYC, Intel Xeon).", "HSE06 levels in VASP, 4 runs (101 atoms): 278 to 521 s each on 16 vCPUs (AMD EPYC, Intel Xeon).", "r²SCAN optical spectrum in VASP, 4 runs (101 atoms): 1,489 to 2,108 s each on 16 vCPUs (AMD EPYC)."]}